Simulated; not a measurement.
{"formula": "HfPd5Au6", "space_group": "Immm", "property": "orbital make-up of the electronic states", "method": {"name": "r²SCAN, with Löwdin's projections of the states", "program": "our DFT code", "known_error": "In our tests on 61 crystals, our DFT code and VASP agreed within 0.05 eV on a centre and 1 point on a share nine times in ten, but another choice of orbitals often changes a share by 10 to 60% of itself, and typically moves a centre by 0.1 eV, or by 0.3 for an early metal's d and 0.7 for a metal's p."}, "notes": ["Our DFT code projects the states on free atoms' orbitals, made orthogonal by Löwdin's method, and our own script averages over energy, so counts and shares are approximate.", "A shell's centre is the mean energy of the middle 80% of its filled states, over all its element's atoms, and its marks are the means around their 10% and 90% points. Its count includes its share of the bonds, so a formally empty shell has one too.", "Energies are from the Fermi level, and states are counted down to −12 eV, or −17 for Hf 5d. A shell may have gaps between its marks, so its centre is a mean and needn't be a level. Weight in a distant band can pull a mark far out, and the centre too.", "Densities of states are of both spins, and are converged to about 5%, except beside narrow peaks and in dips. Those at the Fermi level are averaged over about 0.1 eV, so beside a steep edge they take in its tail.", "The rest of the states lies in shells that aren't named, such as most elements' outer s, or in no orbital, as between the atoms. Most metals' empty p shells aren't projected on, so their neighbours' counts and shares take in part of that weight.", "These states are calculated without spin–orbit coupling, which would split Au 5d and Hf 5d."], "values": {"filled_shells": {"Hf 5d": {"electrons_per_atom": 2.8, "centre_eV": -3.78, "lower_mark_eV": -6.3, "upper_mark_eV": -0.6}, "Pd 4d": {"electrons_per_atom": 9.4, "centre_eV": -2.41, "lower_mark_eV": -5.1, "upper_mark_eV": -0.9}, "Au 5d": {"electrons_per_atom": 9.7, "centre_eV": -4.59, "lower_mark_eV": -6.2, "upper_mark_eV": -2.1}}, "states_at_the_fermi_level_per_eV_per_atom": 0.38, "mean_states_per_eV_per_atom_in_ranges_from_the_fermi_level": {"−1.5 to 0 eV": 1.03, "−0.3 to 0 eV": 0.46, "0 to 0.3 eV": 0.36, "0 to 1.5 eV": 0.37}, "shares_at_the_fermi_level_percent": {"Pd 4d": 35, "Au 5d": 16, "Hf 5d": 13, "the rest": 36}, "states_at_the_fermi_level_per_eV_per_atom_of_its_element": {"Hf 5d": 0.62, "Pd 4d": 0.32, "Au 5d": 0.12}}, "structure": {"cell": {"a": 4.042, "b": 8.015, "c": 12.223}, "sites": [["Hf", "2a", 0, 0, 0], ["Pd", "2d", 0.5, 0, 0.5], ["Pd", "4i", 0, 0, 0.3317], ["Pd", "4j", 0.5, 0, 0.1576], ["Au", "4h", 0, 0.242, 0.5], ["Au", "8l", 0, 0.2522, 0.1674]], "relaxed_in": "r²SCAN", "starting_structure": "a calculated one from the Alexandria database"}, "ground_state": {"method": "r²SCAN", "program": "our DFT code", "energy_above_hull_meV_per_atom": 57, "magnetic_order": "none"}, "notes_on_the_results": {"notes": ["Within 1.5 eV of the Fermi level the density of states, per eV and atom and averaged over about 0.1 eV, is highest (1.98) at the lower end of that range. Within 1.5 eV of the Fermi level it is lowest (0.32) at +0.65 eV."]}, "run_times": {"this_property": ["Our DFT code, r²SCAN single point with density of states (12 atoms, 10×10×10 k-mesh, 18×18×18 k-mesh for the density of states): 3.1 min on 16 vCPUs (Intel Xeon)."]}}